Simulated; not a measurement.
{"material": "amorphous SiO₂/largely crystalline HfO₂ with an oxide layer of 50% Ac and 50% Sn", "family": "dipole layers between amorphous silica and largely crystalline hafnia", "design": {"dopant": "Ac", "codopant": "Sn", "share": 50}, "added_cations_1e14_per_cm2": {"Ac": 3.63, "Sn": 3.63}, "method": "Learned potentials made this structure. NEP89 quenched the two films, and PET-MAD relaxed them, and then, with every mass set to 25 u, melted the middle of the stack at 5000 K, held it at 3200 K for 4.5 ps, cooled it to 1400 K in 9 ps and then to 100 K, and relaxed it. r²SCAN at 500 eV (PAW, Γ point, dipole correction) then relaxed it for up to 12 steps, towards 0.12 eV/Å. Atoms tagged 0 stayed where the potentials put them, and those tagged 2 moved as one body. The undoped stacks' and crystalline oxides' values were calculated beforehand in the DFT code, with the same PAW files. A threshold shift is the vacuum step of a blank, which is the same stack with a layer of HfO₂, less this stack's.", "check_against_measurements": "This method missed its check: for six elements, differences between mean shifts were 0.32 V off, where 0.25 was allowed and predicting no change gives 0.44. That supports a large change's direction, and not its size. The other quantities are unchecked. No measured shift was compared for Ac. No measured shift was compared for Sn.", "limits": "There is no silicon channel, gate metal or fixed charge, and the layer was put at the interface by hand. The potentials have no explicit long-range electrostatics. PET-MAD's energies favour large dipoles more than r²SCAN's do, so it probably exaggerates differences between layers. The slab's free faces can set its gap. The melt's height is fixed by an assumed volume for each oxide, which the added thickness mostly repeats.", "note": "This is one small glass. Its step scatters from glass to glass by 0.6 to 1.2 V, depending on the layer, so only the mean of many is a prediction. A state's shares are as the DFT code divides it among the atoms, and another division would give other shares.", "zero_of_the_shifts": "The blank only adds HfO₂ to HfO₂, which should shift nothing, yet its vacuum step lies 0.26 ± 0.05 V from that of the stack with no layer, for an unknown cause. So the zero of these shifts is unsure by about that much, and those from the blank were mostly more negative than the measured ones.", "threshold_shift_of_all_cells_V": {"mean": -0.503, "standard_error": 0.077, "cells": 111, "mean_from_the_stack_with_no_layer": -0.244}, "r2SCAN": {"vacuum_step_hafnia_less_silica_eV": -2.079, "slab_gap_eV": 0.615, "highest_filled_state_shares": {"O": 0.93, "Si": 0.03, "Hf": 0.0, "Sn": 0.0, "Ac": 0.04}, "lowest_empty_state_shares": {"O": 0.52, "Si": 0.01, "Hf": 0.03, "Sn": 0.38, "Ac": 0.06}, "threshold_shift_V": 0.988, "largest_force_left_eV_per_angstrom": 0.599, "dopants": {"Ac": {"effective_coordination_number": 5.04, "oxygen_bond_angstrom": 2.489, "share_of_its_oxygens_on_Si": 0.43, "share_of_its_oxygens_on_Hf": 0.62}, "Sn": {"effective_coordination_number": 4.6, "oxygen_bond_angstrom": 2.033, "share_of_its_oxygens_on_Si": 0.38, "share_of_its_oxygens_on_Hf": 0.62}}, "Si_O_Si_bridges": 40, "oxygens_on_one_Si": 16, "O_O_bonds": 0}, "structure_from_the_learned_potentials": {"cell_angstrom": [10.5, 10.5, 30.0], "elements": "O O O Si O O Si Si O O O O O O Si O O Si Si O O O Si O O Si Si Si Si O O O Si Si O O O O O O O O O Si O Si O O O O O O Si Si Si O Si O Si O Si O O Si O Si Si O O O O O O O Hf Hf O O O Hf O O O Hf O Hf Hf O O O O Hf O Hf O O Hf O Hf O Hf O O Hf O Hf O O O O O O Hf O O O O Hf Hf Hf O O O O O Hf O Hf O O O Hf Hf Hf O O Hf O Hf O O O O O O Sn Ac O O O O O Sn O Ac O O Ac Sn O O O Sn Ac O O", "tags": "0101010001001100011110011111000000101000011100110011001110000000111100112121111221111222211111112111122221221222211122112221111212112112212211211111111111111111111111", "positions_angstrom": [[1.491, 1.993, 8.925], [9.882, 4.582, 9.835], [9.067, 2.102, 5.419], [1.92, 6.953, 16.823], [9.126, 8.83, 7.577], [2.145, 4.344, 10.194], [10.117, 4.784, 8.301], [3.852, 3.66, 6.588], [1.049, 8.034, 7.643], [4.811, 8.604, 10.313], [8.272, 7.332, 5.576], [5.706, 0.946, 8.146], [7.388, 2.156, 9.816], [0.334, 10.131, 9.246], [5.2, 6.271, 7.203], [8.322, 10.027, 5.381], [3.523, 3.583, 8.148], [0.895, 0.904, 10.087], [4.117, 3.808, 13.108], [1.486, 8.627, 19.374], [6.553, 9.046, 12.258], [2.605, 4.09, 5.676], [10.39, 8.672, 8.579], [2.213, 0.525, 11.043], [10.368, 8.415, 12.25], [9.662, 1.629, 12.708], [5.864, 9.627, 10.935], [10.123, 7.104, 11.362], [1.323, 4.971, 6.05], [8.034, 4.657, 5.773], [4.728, 7.453, 6.197], [4.507, 6.543, 8.65], [7.152, 0.854, 8.897], [3.943, 8.838, 6.493], [2.788, 7.032, 10.323], [4.949, 4.838, 6.498], [3.178, 1.573, 15.662], [9.481, 3.463, 7.597], [6.614, 1.457, 5.7], [8.233, 0.871, 7.678], [0.058, 4.29, 5.311], [6.984, 10.034, 9.844], [2.272, 6.017, 18.111], [3.82, 7.817, 9.337], [1.112, 4.947, 7.678], [1.286, 8.006, 6.031], [10.269, 1.542, 11.149], [3.86, 2.324, 10.201], [4.82, 10.1, 6.066], [6.773, 6.34, 7.464], [8.643, 2.998, 12.947], [10.158, 7.63, 9.781], [9.26, 3.594, 5.98], [5.319, 1.043, 6.556], [2.674, 3.073, 9.369], [3.436, 2.322, 12.701], [3.601, 1.312, 11.414], [9.29, 6.03, 7.661], [9.034, 8.709, 5.952], [0.013, 8.662, 5.303], [8.076, 6.075, 6.58], [2.578, 8.879, 5.642], [1.52, 6.485, 5.553], [8.101, 0.973, 6.055], [4.936, 0.37, 11.625], [0.098, 5.528, 15.015], [2.344, 5.653, 11.132], [0.92, 6.098, 11.716], [3.565, 8.89, 8.072], [4.25, 2.17, 6.16], [3.492, 3.859, 14.663], [8.647, 0.464, 13.146], [6.924, 5.367, 23.991], [10.222, 4.897, 19.19], [4.212, 5.604, 24.091], [3.19, 9.649, 19.866], [2.351, 3.544, 20.614], [7.768, 3.888, 21.094], [7.301, 9.132, 18.137], [4.328, 1.701, 24.13], [8.236, 0.252, 24.133], [0.327, 2.234, 18.937], [9.732, 4.901, 16.285], [7.845, 8.744, 20.05], [4.344, 8.12, 19.324], [6.993, 7.294, 23.304], [1.429, 3.56, 22.522], [5.29, 7.317, 24.524], [0.009, 3.484, 24.11], [1.255, 9.699, 15.847], [6.686, 0.008, 20.482], [7.362, 0.265, 16.762], [6.168, 1.296, 14.858], [9.592, 1.294, 20.197], [8.352, 1.322, 21.804], [3.635, 3.341, 18.004], [9.586, 9.074, 23.926], [2.327, 0.19, 18.024], [0.794, 6.63, 19.409], [3.13, 8.004, 16.651], [6.06, 1.783, 19.575], [8.052, 8.052, 24.697], [8.339, 6.177, 22.16], [9.202, 5.104, 23.684], [5.719, 1.951, 22.697], [2.405, 2.146, 19.169], [2.742, 2.11, 23.049], [4.922, 5.391, 22.276], [9.374, 7.348, 19.587], [2.357, 5.016, 23.528], [3.006, 10.493, 24.29], [8.511, 9.008, 22.216], [6.414, 3.872, 22.542], [0.758, 2.778, 16.603], [3.294, 9.476, 21.922], [0.113, 5.139, 22.117], [10.285, 6.764, 24.17], [4.201, 8.931, 23.76], [0.521, 9.696, 17.818], [3.246, 10.047, 15.976], [4.659, 3.651, 24.605], [5.52, 0.012, 24.25], [8.047, 3.291, 23.589], [9.599, 9.97, 19.544], [0.434, 7.597, 17.341], [8.383, 5.452, 20.101], [0.541, 4.325, 14.042], [9.413, 1.796, 23.467], [9.318, 10.236, 16.839], [0.234, 0.346, 24.078], [2.087, 6.506, 20.93], [9.525, 3.308, 17.577], [6.856, 0.111, 22.625], [6.028, 10.018, 13.886], [1.718, 0.571, 20.553], [2.905, 7.344, 23.986], [1.715, 0.214, 22.557], [4.157, 1.002, 19.692], [1.321, 6.822, 22.779], [5.826, 8.765, 22.357], [0.268, 1.902, 21.945], [5.433, 3.436, 20.423], [0.863, 8.79, 22.893], [5.944, 1.739, 17.563], [5.06, 9.877, 16.914], [4.647, 2.836, 16.348], [9.897, 9.237, 14.27], [9.59, 6.776, 14.737], [4.194, 9.602, 14.28], [8.37, 2.251, 16.098], [7.88, 4.853, 18.203], [8.203, 1.963, 18.894], [7.252, 2.944, 14.5], [0.468, 1.532, 13.717], [8.318, 6.767, 16.934], [1.548, 6.158, 15.492], [8.76, 6.284, 11.632], [4.153, 5.376, 19.874], [5.242, 7.944, 17.522], [3.476, 5.057, 12.231], [5.756, 3.702, 13.02], [7.299, 9.319, 15.256], [1.596, 2.791, 14.843], [7.862, 4.265, 10.857], [6.908, 6.941, 19.964], [6.124, 4.038, 15.75]]}, "structure_after_r2SCAN": {"cell_angstrom": [10.5, 10.5, 30.0], "elements": "O O O Si O O Si Si O O O O O O Si O O Si Si O O O Si O O Si Si Si Si O O O Si Si O O O O O O O O O Si O Si O O O O O O Si Si Si O Si O Si O Si O O Si O Si Si O O O O O O O Hf Hf O O O Hf O O O Hf O Hf Hf O O O O Hf O Hf O O Hf O Hf O Hf O O Hf O Hf O O O O O O Hf O O O O Hf Hf Hf O O O O O Hf O Hf O O O Hf Hf Hf O O Hf O Hf O O O O O O Sn Ac O O O O O Sn O Ac O O Ac Sn O O O Sn Ac O O", "tags": "0101010001001100011110011111000000101000011100110011001110000000111100112121111221111222211111112111122221221222211122112221111212112112212211211111111111111111111111", "positions_angstrom": [[1.491, 1.993, 8.925], [9.893, 4.599, 9.835], [9.067, 2.102, 5.419], [2.012, 6.889, 16.46], [9.126, 8.83, 7.577], [2.096, 4.34, 10.192], [10.117, 4.784, 8.301], [3.852, 3.66, 6.588], [1.049, 8.034, 7.643], [4.748, 8.575, 10.339], [8.272, 7.332, 5.576], [5.706, 0.946, 8.146], [7.386, 2.103, 9.865], [0.344, 10.117, 9.247], [5.2, 6.271, 7.203], [8.322, 10.027, 5.381], [3.523, 3.583, 8.148], [0.889, 0.902, 10.062], [4.107, 3.87, 12.977], [1.409, 8.396, 19.029], [6.574, 9.054, 12.179], [2.605, 4.09, 5.676], [10.39, 8.672, 8.579], [2.205, 0.527, 11.038], [10.288, 8.462, 12.116], [9.562, 1.704, 12.596], [5.857, 9.589, 10.85], [10.071, 7.102, 11.292], [1.323, 4.971, 6.05], [8.034, 4.657, 5.773], [4.728, 7.453, 6.197], [4.507, 6.543, 8.65], [7.152, 0.854, 8.897], [3.943, 8.838, 6.493], [2.711, 7.03, 10.256], [4.949, 4.838, 6.498], [3.15, 1.504, 15.38], [9.481, 3.463, 7.597], [6.614, 1.457, 5.7], [8.233, 0.871, 7.678], [0.058, 4.29, 5.311], [6.967, 9.969, 9.756], [2.303, 5.869, 17.686], [3.78, 7.811, 9.314], [1.112, 4.947, 7.678], [1.286, 8.006, 6.031], [10.246, 1.512, 11.102], [3.838, 2.34, 10.168], [4.82, 10.1, 6.066], [6.773, 6.34, 7.464], [8.688, 3.168, 12.77], [10.149, 7.587, 9.723], [9.26, 3.594, 5.98], [5.319, 1.043, 6.556], [2.644, 3.093, 9.349], [3.425, 2.354, 12.647], [3.592, 1.318, 11.36], [9.29, 6.03, 7.661], [9.034, 8.709, 5.952], [0.013, 8.662, 5.303], [8.076, 6.075, 6.58], [2.578, 8.879, 5.642], [1.52, 6.485, 5.553], [8.101, 0.973, 6.055], [4.96, 0.398, 11.529], [0.176, 5.482, 14.729], [2.267, 5.675, 11.091], [0.876, 6.136, 11.733], [3.565, 8.89, 8.072], [4.25, 2.17, 6.16], [3.6, 3.906, 14.57], [8.382, 0.679, 13.054], [6.663, 4.96, 23.601], [10.272, 4.584, 18.832], [3.951, 5.197, 23.701], [2.98, 9.516, 19.579], [2.14, 3.194, 20.196], [7.675, 3.448, 20.689], [7.194, 8.403, 17.598], [4.067, 1.294, 23.741], [7.975, -0.155, 23.743], [0.073, 1.892, 18.635], [9.918, 4.792, 16.045], [7.807, 8.275, 19.737], [4.209, 7.852, 19.154], [6.732, 6.887, 22.915], [1.168, 3.153, 22.132], [5.029, 6.91, 24.134], [-0.252, 3.077, 23.72], [1.257, 9.456, 15.513], [6.445, -0.504, 19.989], [7.502, 0.611, 16.509], [5.978, 1.602, 14.669], [9.371, 0.862, 19.836], [8.073, 0.886, 21.391], [3.596, 3.266, 17.676], [9.325, 8.667, 23.536], [2.188, 0.004, 17.66], [0.732, 6.404, 18.968], [3.333, 7.886, 16.383], [5.884, 1.486, 19.278], [7.791, 7.645, 24.308], [8.078, 5.77, 21.77], [8.941, 4.697, 23.295], [5.458, 1.544, 22.308], [2.206, 2.01, 18.603], [2.481, 1.704, 22.659], [4.661, 4.984, 21.886], [9.38, 6.965, 19.513], [2.096, 4.61, 23.138], [2.745, 10.086, 23.9], [8.25, 8.601, 21.826], [6.153, 3.466, 22.153], [1.047, 2.734, 16.578], [3.065, 9.143, 21.541], [-0.17, 4.725, 21.695], [10.024, 6.357, 23.781], [3.94, 8.524, 23.37], [0.451, 9.466, 17.485], [3.185, 10.002, 15.669], [4.398, 3.244, 24.216], [5.259, -0.395, 23.861], [7.786, 2.884, 23.199], [9.407, 9.532, 19.168], [0.481, 7.444, 16.98], [8.413, 5.032, 19.825], [0.681, 4.225, 13.836], [9.152, 1.389, 23.078], [9.346, 10.286, 16.602], [-0.027, -0.061, 23.688], [1.886, 6.187, 20.557], [9.65, 3.23, 17.339], [6.595, -0.296, 22.235], [6.084, 10.265, 13.631], [1.479, 0.256, 20.172], [2.644, 6.937, 23.596], [1.454, -0.192, 22.167], [3.963, 0.825, 19.285], [1.06, 6.414, 22.389], [5.565, 8.358, 21.968], [-0.002, 1.505, 21.565], [5.298, 3.11, 20.168], [0.602, 8.383, 22.504], [5.896, 1.876, 17.291], [4.929, 10.054, 16.816], [4.681, 2.85, 16.025], [9.688, 9.219, 14.09], [9.508, 6.57, 14.452], [4.292, 9.684, 14.089], [8.388, 2.306, 15.767], [7.973, 4.376, 17.892], [7.945, 1.329, 18.471], [7.225, 3.083, 14.164], [0.311, 1.495, 13.671], [7.86, 6.115, 16.342], [1.613, 6.221, 15.067], [8.693, 6.33, 11.568], [3.99, 5.057, 19.544], [5.203, 8.354, 17.607], [3.43, 5.117, 12.177], [5.74, 3.797, 12.796], [7.218, 9.62, 15.085], [1.617, 2.688, 14.671], [7.739, 4.388, 10.622], [6.842, 6.466, 19.427], [6.267, 4.269, 15.51]]}, "run_times": ["melt and quench of 2 cells with the learned potential PET-MAD, 64 runs (166 atoms): 2,729 to 7,114 s each on 4 vCPUs (AMD EPYC, Intel Xeon).", "r²SCAN relaxation, 127 runs (166 atoms): 375 to 3,554 s each on 16 vCPUs (AMD EPYC, Intel Xeon).", "HSE06 single point, 3 runs (166 atoms): 745 to 1,917 s each on 16 vCPUs (AMD EPYC, Intel Xeon)."]}